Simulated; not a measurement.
{"formula": "SrCu3Zn", "space_group": "Imma", "property": "Bader charges", "method": {"name": "r²SCAN, with Bader's analysis of the density", "program": "our DFT code", "known_error": "In our tests on over 100 crystals, our DFT code's and VASP's mean charges of an element differed by 0.01 e in the median, and by about 0.3 e at most, in perchlorates, where our DFT code's match a calculation with all the electrons."}, "notes": ["Sites are numbered by element in the order of the structure's list, and are given only where an element's atoms differ by 0.05 e or more.", "A Bader charge is not an oxidation state: in a salt it's usually smaller, and in an alloy it also counts how the atoms share the space.", "Our own script averages the atoms' charges, and gives any maximum of the density on a bond between two like atoms of a non-metal or metalloid to those atoms.", "Electrons between the atoms, as in an electride, count as an atom's unless the density has a maximum there."], "values": {"mean_charges_e": {"Sr": 1.38, "Cu": -0.4, "Zn": -0.18}, "charges_of_unlike_sites_e": {"Cu1": -0.31, "Cu2": -0.45}, "mean_basin_volumes_Å3": {"Sr": 20.2, "Cu": 18.1, "Zn": 19.8}}, "structure": {"cell": {"a": 4.957, "b": 9.098, "c": 8.359}, "sites": [["Sr", "4e", 0, 0.25, 0.4417], ["Cu", "4e", 0, 0.25, 0.829], ["Cu", "8g", 0.25, 0.5321, 0.25], ["Zn", "4a", 0, 0, 0]], "relaxed_in": "r²SCAN", "starting_structure": "a calculated one from the Alexandria database"}, "ground_state": {"method": "r²SCAN", "program": "our DFT code", "energy_above_hull_meV_per_atom": 52, "magnetic_order": "none"}, "run_times": {"this_property": ["Our DFT code, r²SCAN single point with Bader charges (10 atoms, 500 k-points): 68 s on 4 vCPUs (Intel Xeon)."]}}